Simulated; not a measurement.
{"fragment": "SiH4", "formula": "SiH4", "covered_by": "Mo*, 24 in the cell, or 19.4 a nm²", "face": "tetragonal MoSi₂(112)", "about": "Part of a network of reactions for the thermal atomic layer deposition of MoSi2 on itself. The slab was cut from the crystal at rev-vdW-DF2's lattice (a = 3.215, c = 7.867 Å), and is 8.3 Å thick, with its lowest 57% of atoms held and Si outermost. In rev-vdW-DF2 it had the lowest surface energy of 19 endings of 9 low-index faces that aren't polar, each in its smallest cell, at chemical potentials midway between those of the film's equilibria with its two neighbouring solids. In rev-vdW-DF2's tests of this slab with Cl, CO and an adatom, a finer k-mesh than the energies' moved an energy of adsorption by up to 0.02 eV (1.8%), a wider cell (where the site was the same) by 0.03 eV (2.3%), and more held layers by 0.09 eV (7.4%), where the percentages are of those energies' mean size. Its outer atoms shift off their symmetric places, in patterns that lie within 0.02 eV a cell of one another. The film is taken to be this form of the crystal, though it may grow in another, or be amorphous.", "method": "Plane-wave PAW DFT in our DFT code. rev-vdW-DF2 made the structures and vibrations, from starts that learned potentials proposed, and r²SCAN+rVV10, optB88-vdW and RPBE are single points on those structures. optB88-vdW is close kin to rev-vdW-DF2, so their agreement shows little. RPBE has no dispersion, so it binds large fragments too weakly, to the slab and to each other. A star marks what is adsorbed. Energies are electronic, with no zero-point energy unless they say so. PET-MAD ran with D3 dispersion. The slab is Mo24Si60, with its lowest 48 atoms held, in a cell of 1.24 nm² by 27.5 Å, with a dipole correction. Its k-mesh is 2×2 shifted for structures and 3×3 for energies, which are extrapolated from a Gaussian smearing of 0.2 eV. Each energy had a search for lower electronic states. rev-vdW-DF2's also tested for a magnet, and the other methods have spin only where it found one. In a bond or a structure the slab's atoms are marked (s) and the layer's (l), and z is from the slab's highest atom under the layer alone. Atoms count as bonded within 1.22 times the sum of their covalent radii plus 0.1 Å, and hollows of different stacking aren't told apart. Wavenumbers are with the slab held still, so by the reduced mass the stretch of a bond to one of its atoms is too low, by up to about half where that atom is much the lighter. The layer is held still too, so the stretch of a heavy atom's bond to one of its light atoms can be several times too low. The layer serves as the surface. Its atoms stay near their places in the lowest arrangement found in which all touch the slab, and none of the slab's moves by over about 1.8 Å. Each energy is taken against that layer alone. Whatever the equation names is added to the whole layer. Whether such a layer would form, or last at a process's temperature, isn't tested here.", "the_layer_alone_in_rev-vdW-DF2": {"copies_by_their_bonds": {"Mo to 1 Si": 9, "Mo to 2 Mo and 5 Si": 6, "Mo to 1 Mo and 2 Si": 3, "Mo to 1 Mo and 3 Si": 3, "Mo to 2 Si": 3}, "contacts_of_bonding_length_between_copies": {"Mo–Mo": 73}}, "known_errors": ["Against 9 binding energies of H, O and small molecules on Ru, Rh and Ir, derived from measurements, the mean absolute error was 0.33 eV (29% of the mean size) in rev-vdW-DF2, 0.49 (43%) in r²SCAN+rVV10, 0.33 (29%) in optB88-vdW and 0.29 (25%) in RPBE. In rev-vdW-DF2, all of them were too strong. RPBE's error is mostly that of NH₃ and two alkanes, which it binds too weakly or not at all. In rev-vdW-DF2, 7 differences between them of over 0.2 eV (0.61 on average) were 25% off, and 100% had the right sign. So rev-vdW-DF2 missed our pass mark (0.2 eV and 25%, with differences under 50% off and 85% right in sign). Trends between faces are barely tested. No measured case had a halogen, a precursor or a large ligand, or was on Mo or a compound.", "That check is of clean faces. Among spectators only two values were checked, water's binding among O on Ru and CO's barrier to burning among O on Rh (with 0.44 of a layer, against the measured 0.5), and the mean absolute error was 0.18 eV (20% of the mean size) in rev-vdW-DF2, 0.33 (37%) in r²SCAN+rVV10, 0.18 (21%) in optB88-vdW and 0.27 (30%) in RPBE. These are too few for a pass.", "A lower arrangement may exist. A fragment that is no step's reactant has seldom had such a start.", "Of 161 random states and tops on covered faces, a search twice as long from another seed found one lower by over 0.1 eV for 29 (18%), by 1.12 eV at most, and only a higher one for 25. It found one for 1 of the 2 that had none.", "In 14 random cases with no spin in the narrower cells, VASP's r²SCAN+rVV10 gave the saddles' heights over their two ends within 0.008 eV of this program's on average (1.0% of their mean size), and 0.04 eV at worst."], "search": "The learned potential PET-MAD relaxed 32 starts, and then 16 changes to the lowest. The starts brought the free molecule down onto the layer, and as that could bond its centre to the surface, 24 more were docked. Another learned potential relaxed the lowest again, with more starts. DFT relaxed 3 of the proposed structures.", "reaction": "SiH4(g) → SiH4*", "its_energy_eV": {"covered": {"rev-vdW-DF2": -2.49, "r²SCAN+rVV10": -2.8, "optB88-vdW": -2.35, "RPBE": -1.99, "range": "0.81 eV, 34% of their mean size (0.45 eV without RPBE)", "signs": "agree"}, "clean": {"rev-vdW-DF2": -0.23, "r²SCAN+rVV10": -0.22, "optB88-vdW": -0.28, "RPBE": 0.1}}, "rise_from_the_clean_face_eV": {"rev-vdW-DF2": -2.26, "r²SCAN+rVV10": -2.58, "optB88-vdW": -2.08, "RPBE": -2.09, "range": "0.50 eV, 22% of their mean size (0.50 eV without RPBE)", "signs": "agree"}, "in_rev-vdW-DF2": {"bonded": "Si to 4 Mo; H to 1 Mo (×3)", "bonded_on_the_clean_face": "no bond to the slab", "bonds_to_the_slab_Å": {"Si1–Mo(l)": [2.6, 2.61, 2.63, 2.83], "H2–Mo(l)": [1.79], "H4–Mo(l)": [1.79], "H5–Mo(l)": [1.82]}, "own_bonds_Å": {"Si1–H2": 1.88, "Si1–H3": 1.49, "Si1–H4": 1.8, "Si1–H5": 1.74}, "bader_charge_e": -0.78, "bader_charges_e": {"Si1": 1.29, "H2": -0.44, "H3": -0.63, "H4": -0.49, "H5": -0.52}, "work_function_eV": {"the_layer_alone": 4.26, "with_it": 4.62}, "wavenumbers_cm-1": "186 202 283 447 496 571 588 606 783 921 996 1507 1613 1645 2126", "structure_Å": "Si1 0.00 0.00 4.23; H2 1.44 -1.21 4.24; H3 -0.08 -0.28 5.70; H4 -1.47 1.00 4.51; H5 1.17 1.26 4.47; Mo(l) -1.32 -1.19 2.03; Mo(l) 1.22 -1.52 2.50; Mo(l) -1.91 1.07 2.77; Mo(l) 1.16 1.76 2.71"}, "notes": ["SiH4* is bound differently on the clean face (no bond to the slab), so the two faces' values are of unlike states."], "doubts": ["Some of these results are doubtful; see the notes after them."], "notes_on_the_results": {"doubts": ["SiH4* moves distant atoms of the slab or the layer by up to 0.9 Å, so its energy may include a change of the face itself.", "On PET-MAD 23 of 32 starts of SiH4* broke up, so it may split as it lands. Its state is only the lowest that stayed whole."]}, "run_times": ["a search for a fragment's layers with the learned potential PET-MAD (112 atoms): 2,851 s on 16 vCPUs (AMD EPYC).", "anneals by molecular dynamics, and relaxations with a learned potential, and not DFT (108 atoms): 99 s on one shared H100.", "relaxations with a learned potential, and not DFT, 2 runs (108 to 113 atoms): 1 to 13 s each on one shared H100.", "rev-vdW-DF2 relaxation of a slab in our DFT code, 8 runs (108 to 113 atoms): 120 to 332 s each on 16 vCPUs (AMD EPYC, Intel Xeon).", "rev-vdW-DF2 single point on a slab in our DFT code, with a search for lower electronic states, 4 runs (108 to 113 atoms): 69 to 517 s each on 16 vCPUs (AMD EPYC, Intel Xeon).", "a search for a fragment's poses with the learned potential PET-MAD (113 atoms): 890 s on 16 vCPUs (Intel Xeon).", "r²SCAN+rVV10 single point on a slab in our DFT code, with a search for lower electronic states, 2 runs (108 to 113 atoms): 256 to 282 s each on 16 vCPUs (AMD EPYC, Intel Xeon).", "optB88-vdW single point on a slab in our DFT code, with a search for lower electronic states, 2 runs (108 to 113 atoms): 81 to 135 s each on 16 vCPUs (AMD EPYC, Intel Xeon).", "RPBE single point on a slab in our DFT code, with a search for lower electronic states, 2 runs (108 to 113 atoms): 42 to 173 s each on 16 vCPUs (AMD EPYC, Intel Xeon).", "rev-vdW-DF2 force constants of an adsorbate by finite differences in our DFT code (113 atoms): 997 s on 16 vCPUs (Intel Xeon)."]}